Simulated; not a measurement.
{"formula": "CaPd5In2", "space_group": "I4/mmm", "property": "optical response and colour of a metal", "method": {"name": "r²SCAN", "program": "dft", "known_error": "In our tests on 21 metals, its reflectance near 633 nm missed the measured one by 4 percentage points in the median, but by 19 to 28 in copper, TiN and AuAl₂, and in an earlier test by 38 in VN."}, "notes": ["The spectrum is that of independent particles, without local fields or spin–orbit coupling. The free electrons' damping isn't calculated, but taken as 0.1 eV. The transitions between bands are smeared by 0.1 eV, and their lifetimes, which would smooth peaks and dips, are left out.", "A reflectance is a flat surface's at normal incidence, and the colour is that of its mirror reflection in daylight. They and ε are means over polarisations. The film is free-standing and has that mean ε, and the sunlight is AM1.5G. The sphere is far smaller than the wavelength, and a value for a range is a mean over photon energy.", "The lowest plasmon is taken as the first energy at which ε₁ rises through zero with an ε₂ under 2, or under 5 if that zero is sharp. The strongest peak of energy loss can lie far higher. Over 8 eV ε₁ often grazes zero, so the plasmon can be many eV wide, and another zero could have counted. Its energy hasn't been tested against measurement."], "values": {"unscreened_plasma_energy_of_free_electrons_eV": 4.95, "least_unscreened_plasma_energy_over_polarisations_eV": 4.84, "polarisation_of_plasmon_and_onset": "none, as they are those of the mean ε", "lowest_plasmon_eV": 11.02, "interband_onset_eV": null, "reflectance_percent": {"450 nm": 48, "550 nm": 54, "633 nm": 60, "650 nm": 61}, "permittivity_at_633_nm": {"ε1": -6.9, "ε2": 15}, "interband_ε2": {"0.5 eV": 58, "0.75 eV": 40, "1 eV": 26, "1.25 eV": 21, "1.5 eV": 18, "2 eV": 14, "3 eV": 8.1, "5 eV": 6.4}, "plasmonic_quality_−ε1/ε2_at_633_nm": 0.47, "colour_CIELAB": {"L*": 79, "a*": 2, "b*": 7, "C*": 7}, "sunlight_absorbed_by_an_opaque_piece_percent": 39, "daylight_through_a_10_nm_film_percent": 33, "width_of_hyperbolic_range_eV": 0.0, "absorption_of_a_small_sphere_in_water_um2_per_um3": {"400 to 700 nm": 24, "700 to 1350 nm": 6.1}, "mean_interband_ε2_from_800_to_2500_nm": 30}, "structure": {"cell": {"a": 4.37, "c": 14.613}, "sites": [["Ca", "2a", 0, 0, 0], ["Pd", "2b", 0, 0, 0.5], ["Pd", "8g", 0, 0.5, 0.1342], ["In", "4e", 0, 0, 0.2535]], "relaxed_in": "r²SCAN", "starting_structure": "a calculated one from the Alexandria database"}, "ground_state": {"method": "r²SCAN", "program": "dft", "energy_above_hull_meV_per_atom": 62, "magnetic_order": "none"}, "notes_on_the_results": {"notes": ["The free electrons' plasma energy is 4.95 eV (4.8 across c and 5.2 along c). The mean ε₁ first rises through zero at 4.80 eV, but with an ε₂ of 6.0 that is too damped to count as a plasmon. The lowest zero that is sharp, or has little loss, is the plasmon at 11.02 eV.", "Up to 8 eV, the mean ε₂ of the transitions between bands has a local peak of 4.7 at 7.0 eV. It is already over 1 at 0.3 eV, the lowest energy that is looked at, so no onset is given. A clear window, in which it stays under 1 just above the plasmon, is looked for only where the plasmon lies under 5 eV.", "The absorption of a small sphere of it in water has no strong, clear peak between 0.5 and 5 eV, but rises to 68 μm² per μm³ by 5 eV. The sphere's plasmon needs ε₁ near −3.5 and a small ε₂.", "From 4.07 eV to 5.07 eV, ε₁ is negative for one polarisation and positive for another, and that is the widest of several such stretches. But to count as hyperbolic it has to be larger in size than ε₂ in both, and no such range is 0.05 eV wide. Within that stretch it comes nearest at 4.88 eV, where ε is 0.92 + 6.8i across c and −1.4 + 4.8i along c."]}, "run_times": {"this_property": ["r²SCAN single point with independent-particle optics (8 atoms, 400 k-points, 200-point k-mesh for the optics, 137 bands, k·p interpolation between the k-points): 72 s on 4 vCPUs (Intel Xeon)."]}}